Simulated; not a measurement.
{"material": "β-Al₁.₂₅In₀.₂₅Ga₀.₅O₃/β-Al₀.₅Ga₁.₅O₃ on β-Al₁.₂₅In₀.₂₅Ga₀.₅O₃(−201)", "family": "junctions of β-Ga₂O₃'s alloys", "design": {"substrate": "beta-Al1.25In0.25Ga0.5O3", "face": "-201", "first": "beta-Al1.25In0.25Ga0.5O3", "second": "beta-Al0.5Ga1.5O3"}, "junction": "β-Al₁.₂₅In₀.₂₅Ga₀.₅O₃/β-Al₀.₅Ga₁.₅O₃ on β-Al₁.₂₅In₀.₂₅Ga₀.₅O₃(−201)", "structure": "β-gallia", "substrate": "β-Al₁.₂₅In₀.₂₅Ga₀.₅O₃", "face": "(−201)", "method": {"program": "dft", "version": "0.2.0 for most permittivities and relaxations of superlattices", "settings": "PAW at 520 eV. Each layer is relaxed in r²SCAN as a strained bulk crystal. Its band edges are those of a dielectric-dependent hybrid, which is PBE0 with its share of exact exchange set once to the inverse of the layer's electronic permittivity in r²SCAN. r²SCAN adds the shifts from a finer k-mesh and from spin–orbit coupling. The potentials at the atoms of an r²SCAN superlattice line up the two layers, whose middles are held while the interfaces relax, and the barriers are the mean of its two interfaces'."}, "check_against_measurements": {"summary": "The barrier for electrons was compared with 10 measured junctions of β-(Al,Ga)₂O₃ on β-Ga₂O₃ (Bhuiyan et al., 2020, 2021 and 2023; Wakabayashi et al., 2018), each a valence offset from photoemission plus measured gaps, with up to 52% Al, which was rounded to eighths. Its mean error was 0.07 eV in a value and 0.12 eV in a change between two junctions, but nine of the ten come from one laboratory and are uncertain by 0.15 to 0.2 eV, and four are on (100), which isn't offered here since its calculated value depends by up to 0.2 eV on where the alloy's cell is cut. The barrier for holes, on which the type of alignment rests, failed its check, and the face's effect, alloys with In or more Al, other substrates and the gaps are unchecked.", "properties": {"barrier for electrons": {"bar": "met", "least_change_taken_as_resolved": "0.2 eV"}}, "failed": {"barrier for holes": "an error in a change of 0.133 eV, against a bar of 0.06 and 0.125 for predicting no change"}}, "warnings": "An alloy is one small ordered cell, the interfaces are undoped, and the atoms don't vibrate. Whether a layer could be grown, or would relax its strain, separate or take another structure, is untested.", "definitions": "The barrier for electrons is the second layer's conduction edge less the first's, and that for holes is the first's valence edge less the second's. Of the four methods, the last is the result, and the only one that the check against measurements speaks of. The substrate only sets the lattice in the plane. Strain is positive under tension, against a lattice that in an alloy is interpolated linearly between calculated ones.", "barriers_from_the_first_layer_into_the_second_eV": {"r²SCAN": {"electrons": -0.406, "holes": 0.115}, "HSE06": {"electrons": -0.348, "holes": 0.091}, "dielectric-dependent hybrid": {"electrons": -0.42, "holes": -0.059}, "that hybrid with spin–orbit coupling": {"electrons": -0.42, "holes": -0.058}}, "calculated_alignment": "between straddling and staggered, as one barrier is under 0.1 eV", "layers": [{"material": "β-Al₁.₂₅In₀.₂₅Ga₀.₅O₃", "is_an_ordered_model_of_an_alloy": true, "strains_along_the_cell_vectors_in_the_plane_percent": [0.0, 0.0], "principal_strains_in_the_plane_percent": [-0.0, 0.0], "strain_along_the_growth_percent": 0.03, "mean_bonds_A": {"In–O": 2.126, "Al–O": 1.95, "Al–O in tetrahedra": 1.782, "Ga–O in tetrahedra": 1.837}, "electronic_permittivity_r2scan": 3.31, "share_of_exact_exchange": 0.302, "orbitals_of_the_edges_r2scan": {"valence": {"O 2p": 0.978, "Al 3p": 0.013}, "conduction": {"O 2s": 0.278, "O 2p": 0.115, "In 5s": 0.178, "In 5p": 0.007, "Al 3s": 0.152, "Al 3p": 0.015, "Ga 4s": 0.251}}, "gap_eV": {"r²SCAN": 3.642, "HSE06": 4.74, "dielectric-dependent hybrid": 6.012, "that hybrid with spin–orbit coupling": 6.013}, "structure_before_relaxing_A": {"symbols": ["O", "O", "O", "O", "O", "O", "O", "O", "O", "O", "O", "O", "In", "Al", "Al", "Al", "Al", "Ga", "Al", "Ga"], "cell": [[14.651088, 0.0, 0.0], [0.0, 3.005, 0.0], [3.392068, 0.0, 4.634212]], "positions": [[3.270717, 0.0, 1.005624], [10.596261, 1.5025, 1.005624], [12.979914, 0.0, 1.019527], [5.65437, 1.5025, 1.019527], [8.165838, 0.0, 1.228066], [15.491382, 1.5025, 1.228066], [9.877318, 0.0, 3.406146], [2.551774, 1.5025, 3.406146], [5.063242, 0.0, 3.614686], [12.388787, 1.5025, 3.614686], [14.772439, 0.0, 3.628588], [7.446895, 1.5025, 3.628588], [5.001722, 0.0, 0.027805], [12.327267, 1.5025, 0.027805], [13.041434, 0.0, 4.606407], [5.715889, 1.5025, 4.606407], [14.638437, 0.0, 1.784172], [7.312892, 1.5025, 1.784172], [3.40472, 0.0, 2.850041], [10.730264, 1.5025, 2.850041]]}, "structure_after_relaxing_A": {"symbols": ["O", "O", "O", "O", "O", "O", "O", "O", "O", "O", "O", "O", "In", "Al", "Al", "Al", "Al", "Ga", "Al", "Ga"], "cell": [[14.651088, 0.0, 0.0], [0.0, 3.005, 0.0], [3.422596, 0.0, 4.6356]], "positions": [[3.061523, 0.0, 1.093968], [10.711436, 1.5025, 0.920294], [13.019776, -0.0, 0.953497], [5.73129, 1.5025, 1.201959], [8.34418, -0.0, 1.187879], [15.372522, 1.5025, 1.263344], [10.072049, -0.0, 3.341979], [2.535779, 1.5025, 3.405126], [4.868585, 0.0, 3.73713], [12.549376, 1.5025, 3.644503], [14.825012, 0.0, 3.584198], [7.254256, 1.5025, 3.604043], [4.96872, 0.0, 0.012117], [12.364194, 1.5025, -0.038933], [13.20154, -0.0, 4.596352], [5.55043, 1.5025, 4.661536], [14.599445, -0.0, 1.779949], [7.444298, 1.5025, 1.753346], [3.312748, -0.0, 2.885083], [10.949687, 1.5025, 2.768632]]}}, {"material": "β-Al₀.₅Ga₁.₅O₃", "is_an_ordered_model_of_an_alloy": true, "strains_along_the_cell_vectors_in_the_plane_percent": [0.36, -0.07], "principal_strains_in_the_plane_percent": [-0.07, 0.36], "strain_along_the_growth_percent": -0.17, "mean_bonds_A": {"Al–O": 1.942, "Ga–O": 1.991, "Ga–O in tetrahedra": 1.844}, "electronic_permittivity_r2scan": 3.56, "share_of_exact_exchange": 0.281, "orbitals_of_the_edges_r2scan": {"valence": {"O 2p": 0.984, "Ga 3d": 0.011}, "conduction": {"O 2s": 0.307, "O 2p": 0.046, "Al 3s": 0.075, "Ga 4s": 0.56, "Ga 4p": 0.012}}, "gap_eV": {"r²SCAN": 3.351, "HSE06": 4.483, "dielectric-dependent hybrid": 5.534, "that hybrid with spin–orbit coupling": 5.535}, "structure_before_relaxing_A": {"symbols": ["O", "O", "O", "O", "O", "O", "O", "O", "O", "O", "O", "O", "Al", "Ga", "Al", "Ga", "Ga", "Ga", "Ga", "Ga"], "cell": [[14.651088, 0.0, 0.0], [0.0, 3.005, 0.0], [3.395325, 0.0, 4.647832]], "positions": [[3.271424, 0.0, 1.008579], [10.596968, 1.5025, 1.008579], [12.98063, 0.0, 1.022523], [5.655086, 1.5025, 1.022523], [8.166701, 0.0, 1.231675], [15.492245, 1.5025, 1.231675], [9.879713, 0.0, 3.416156], [2.554169, 1.5025, 3.416156], [5.065783, 0.0, 3.625309], [12.391328, 1.5025, 3.625309], [14.77499, 0.0, 3.639252], [7.449446, 1.5025, 3.639252], [5.001742, 0.0, 0.027887], [12.327286, 1.5025, 0.027887], [13.044672, 0.0, 4.619945], [5.719128, 1.5025, 4.619945], [14.639691, 0.0, 1.789415], [7.314147, 1.5025, 1.789415], [3.406723, 0.0, 2.858416], [10.732267, 1.5025, 2.858416]]}, "structure_after_relaxing_A": {"symbols": ["O", "O", "O", "O", "O", "O", "O", "O", "O", "O", "O", "O", "Al", "Ga", "Al", "Ga", "Ga", "Ga", "Ga", "Ga"], "cell": [[14.651088, 0.0, 0.0], [0.0, 3.005, 0.0], [3.412394, 0.0, 4.643964]], "positions": [[3.351406, 0.0, 0.984702], [10.549781, 1.5025, 1.005979], [12.964207, -0.0, 1.038994], [5.672717, 1.5025, 0.96142], [8.205158, 0.0, 1.191939], [15.511802, 1.5025, 1.222441], [9.858324, -0.0, 3.452025], [2.551681, 1.5025, 3.421522], [5.099276, -0.0, 3.60497], [12.390766, 1.5025, 3.682544], [14.712077, -0.0, 3.659261], [7.513702, 1.5025, 3.637985], [5.025661, 0.0, 0.001116], [12.294865, 1.5025, 0.021634], [13.037822, -0.0, 4.642848], [5.768618, 1.5025, 4.622329], [14.628962, -0.0, 1.798452], [7.321994, 1.5025, 1.771875], [3.434521, -0.0, 2.845512], [10.741488, 1.5025, 2.872089]]}}], "superlattice": {"thicknesses_A": {"β-Al₀.₅Ga₁.₅O₃": 13.9, "β-Al₁.₂₅In₀.₂₅Ga₀.₅O₃": 13.9}, "atoms_held": [1, 4, 7, 10, 13, 16, 19, 22, 25, 28, 31, 34, 37, 40, 43, 46, 49, 52, 55, 58, 61, 64, 67, 70, 73, 76, 79, 82, 85, 88, 91, 94, 97, 100, 103, 106, 109, 112, 115, 118], "structure_before_relaxing_A": {"symbols": ["O", "O", "O", "O", "O", "O", "O", "O", "O", "O", "O", "O", "O", "O", "O", "O", "O", "O", "O", "O", "O", "O", "O", "O", "O", "O", "O", "O", "O", "O", "O", "O", "O", "O", "O", "O", "Al", "Al", "Al", "Ga", "Ga", "Ga", "Al", "Al", "Al", "Ga", "Ga", "Ga", "Ga", "Ga", "Ga", "Ga", "Ga", "Ga", "Ga", "Ga", "Ga", "Ga", "Ga", "Ga", "O", "O", "O", "O", "O", "O", "O", "O", "O", "O", "O", "O", "O", "O", "O", "O", "O", "O", "O", "O", "O", "O", "O", "O", "O", "O", "O", "O", "O", "O", "O", "O", "O", "O", "O", "O", "In", "In", "In", "Al", "Al", "Al", "Al", "Al", "Al", "Al", "Al", "Al", "Al", "Al", "Al", "Ga", "Ga", "Ga", "Al", "Al", "Al", "Ga", "Ga", "Ga"], "cell": [[14.651088, 0.0, 0.0], [0.0, 3.005, 0.0], [5.853882, 0.0, 27.838692]], "positions": [[3.351406, 0.0, 0.984702], [6.7638, 0.0, 5.628666], [10.176194, 0.0, 10.27263], [10.549781, 1.5025, 1.005979], [13.962175, 1.5025, 5.649943], [2.723481, 1.5025, 10.293907], [12.964207, 0.0, 1.038994], [1.725513, 0.0, 5.682958], [5.137907, 0.0, 10.326922], [5.672717, 1.5025, 0.96142], [9.085111, 1.5025, 5.605384], [12.497505, 1.5025, 10.249348], [8.205158, 0.0, 1.191939], [11.617552, 0.0, 5.835903], [15.029946, 0.0, 10.479867], [0.860714, 1.5025, 1.222441], [4.273108, 1.5025, 5.866405], [7.685502, 1.5025, 10.510369], [9.858324, 0.0, 3.452025], [13.270718, 0.0, 8.095989], [16.683112, 0.0, 12.739953], [2.551681, 1.5025, 3.421522], [5.964075, 1.5025, 8.065486], [9.376469, 1.5025, 12.70945], [5.099276, 0.0, 3.60497], [8.51167, 0.0, 8.248934], [11.924064, 0.0, 12.892898], [12.390766, 1.5025, 3.682544], [15.80316, 1.5025, 8.326508], [4.564466, 1.5025, 12.970472], [14.712077, 0.0, 3.659261], [3.473383, 0.0, 8.303225], [6.885777, 0.0, 12.947189], [7.513702, 1.5025, 3.637985], [10.926096, 1.5025, 8.281949], [14.33849, 1.5025, 12.925913], [5.025661, 0.0, 0.001116], [8.438055, 0.0, 4.64508], [11.850449, 0.0, 9.289044], [12.294865, 1.5025, 0.021634], [1.056171, 1.5025, 4.665598], [4.468565, 1.5025, 9.309562], [13.037822, 0.0, 4.642848], [16.450216, 0.0, 9.286812], [5.211522, 0.0, 13.930776], [5.768618, 1.5025, 4.622329], [9.181012, 1.5025, 9.266293], [12.593406, 1.5025, 13.910257], [14.628962, 0.0, 1.798452], [3.390268, 0.0, 6.442416], [6.802662, 0.0, 11.08638], [7.321994, 1.5025, 1.771875], [10.734388, 1.5025, 6.415839], [14.146782, 1.5025, 11.059803], [3.434521, 0.0, 2.845512], [6.846915, 0.0, 7.489476], [10.259309, 0.0, 12.13344], [10.741488, 1.5025, 2.872089], [14.153882, 1.5025, 7.516053], [2.915188, 1.5025, 12.160017], [13.298705, 0.0, 15.02586], [16.721301, 0.0, 19.66146], [5.492809, 0.0, 24.29706], [6.29753, 1.5025, 14.852186], [9.720126, 1.5025, 19.487786], [13.142722, 1.5025, 24.123386], [8.60587, 0.0, 14.885389], [12.028466, 0.0, 19.520989], [15.451062, 0.0, 24.156589], [15.968472, 1.5025, 15.133851], [4.73998, 1.5025, 19.769451], [8.162576, 1.5025, 24.405051], [3.930274, 0.0, 15.119771], [7.35287, 0.0, 19.755371], [10.775466, 0.0, 24.390971], [10.958616, 1.5025, 15.195236], [14.381212, 1.5025, 19.830836], [17.803808, 1.5025, 24.466436], [5.658143, 0.0, 17.273871], [9.080739, 0.0, 21.909471], [12.503335, 0.0, 26.545071], [12.772961, 1.5025, 17.337018], [16.195557, 1.5025, 21.972618], [19.618153, 1.5025, 26.608218], [15.105767, 0.0, 17.669022], [18.528363, 0.0, 22.304622], [7.299871, 0.0, 26.940222], [8.13547, 1.5025, 17.576395], [11.558066, 1.5025, 22.211995], [14.980662, 1.5025, 26.847595], [10.411106, 0.0, 17.51609], [13.833702, 0.0, 22.15169], [17.256298, 0.0, 26.78729], [17.491438, 1.5025, 17.535935], [6.262946, 1.5025, 22.171535], [9.685542, 1.5025, 26.807135], [15.205902, 0.0, 13.944009], [3.97741, 0.0, 18.579609], [7.400006, 0.0, 23.215209], [7.950288, 1.5025, 13.892959], [11.372884, 1.5025, 18.528559], [14.79548, 1.5025, 23.164159], [8.787634, 0.0, 18.528244], [12.21023, 0.0, 23.163844], [15.632826, 0.0, 27.799444], [15.787612, 1.5025, 18.593428], [19.210208, 1.5025, 23.229028], [2.127834, 1.5025, 0.025936], [10.185539, 0.0, 15.711841], [13.608135, 0.0, 20.347441], [17.030731, 0.0, 24.983041], [17.68148, 1.5025, 15.685238], [6.452988, 1.5025, 20.320838], [9.875584, 1.5025, 24.956438], [13.54993, 0.0, 16.816975], [16.972526, 0.0, 21.452575], [5.744034, 0.0, 26.088175], [6.535781, 1.5025, 16.700524], [9.958377, 1.5025, 21.336124], [13.380973, 1.5025, 25.971724]]}, "structure_after_relaxing_A": {"symbols": ["O", "O", "O", "O", "O", "O", "O", "O", "O", "O", "O", "O", "O", "O", "O", "O", "O", "O", "O", "O", "O", "O", "O", "O", "O", "O", "O", "O", "O", "O", "O", "O", "O", "O", "O", "O", "Al", "Al", "Al", "Ga", "Ga", "Ga", "Al", "Al", "Al", "Ga", "Ga", "Ga", "Ga", "Ga", "Ga", "Ga", "Ga", "Ga", "Ga", "Ga", "Ga", "Ga", "Ga", "Ga", "O", "O", "O", "O", "O", "O", "O", "O", "O", "O", "O", "O", "O", "O", "O", "O", "O", "O", "O", "O", "O", "O", "O", "O", "O", "O", "O", "O", "O", "O", "O", "O", "O", "O", "O", "O", "In", "In", "In", "Al", "Al", "Al", "Al", "Al", "Al", "Al", "Al", "Al", "Al", "Al", "Al", "Ga", "Ga", "Ga", "Al", "Al", "Al", "Ga", "Ga", "Ga"], "cell": [[14.651088, 0.0, 0.0], [0.0, 3.005, 0.0], [5.853882, 0.0, 27.838692]], "positions": [[3.276521, 0.0, 0.941584], [6.7638, 0.0, 5.628666], [10.160215, 0.0, 10.274509], [10.554698, 1.5025, 0.981009], [13.962175, 1.5025, 5.649943], [2.737862, 1.5025, 10.250161], [12.974855, 0.0, 1.00121], [1.725513, 0.0, 5.682958], [5.122628, 0.0, 10.351903], [5.648386, 1.5025, 0.965877], [9.085111, 1.5025, 5.605384], [12.465383, 1.5025, 10.22658], [8.196523, 0.0, 1.172444], [11.617552, 0.0, 5.835903], [15.038296, 0.0, 10.500951], [0.902739, 1.5025, 1.213387], [4.273108, 1.5025, 5.866405], [7.665616, 1.5025, 10.485282], [9.854331, 0.0, 3.438568], [13.270718, 0.0, 8.095989], [16.923165, 0.0, 12.65594], [2.554565, 1.5025, 3.426157], [5.964075, 1.5025, 8.065486], [9.30703, 1.5025, 12.702968], [5.079123, 0.0, 3.589606], [8.51167, 0.0, 8.248934], [11.796814, 0.0, 12.978751], [12.381573, 1.5025, 3.679403], [15.80316, 1.5025, 8.326508], [4.721164, 1.5025, 12.962486], [14.708716, 0.0, 3.643976], [3.473383, 0.0, 8.303225], [7.00585, 0.0, 12.953092], [7.507079, 1.5025, 3.631006], [10.926096, 1.5025, 8.281949], [14.119306, 1.5025, 12.858359], [4.976383, 0.0, 0.018743], [8.438055, 0.0, 4.64508], [11.82892, 0.0, 9.269556], [12.298211, 1.5025, -0.0293], [1.056171, 1.5025, 4.665598], [4.473938, 1.5025, 9.281338], [13.037493, 0.0, 4.627884], [16.450216, 0.0, 9.286812], [5.350645, 0.0, 13.921978], [5.754725, 1.5025, 4.602289], [9.181012, 1.5025, 9.266293], [12.426459, 1.5025, 14.010491], [14.649248, 0.0, 1.766424], [3.390268, 0.0, 6.442416], [6.807583, 0.0, 11.09992], [7.313691, 1.5025, 1.760425], [10.734388, 1.5025, 6.415839], [14.107604, 1.5025, 11.003042], [3.409874, 0.0, 2.805588], [6.846915, 0.0, 7.489476], [10.189556, 0.0, 12.136972], [10.739729, 1.5025, 2.851484], [14.153882, 1.5025, 7.516053], [3.124098, 1.5025, 12.069777], [13.366353, 0.0, 15.067792], [16.721301, 0.0, 19.66146], [5.509969, 0.0, 24.297549], [6.287336, 1.5025, 14.883597], [9.720126, 1.5025, 19.487786], [13.12653, 1.5025, 24.169725], [8.591628, 0.0, 14.921196], [12.028466, 0.0, 19.520989], [15.459946, 0.0, 24.137301], [15.96407, 1.5025, 15.12684], [4.73998, 1.5025, 19.769451], [8.200988, 1.5025, 24.426113], [3.926207, 0.0, 15.144968], [7.35287, 0.0, 19.755371], [10.772014, 0.0, 24.362169], [10.91597, 1.5025, 15.221433], [14.381212, 1.5025, 19.830836], [17.815506, 1.5025, 24.486827], [5.66501, 0.0, 17.296141], [9.080739, 0.0, 21.909471], [12.267917, 0.0, 26.631068], [12.777753, 1.5025, 17.341812], [16.195557, 1.5025, 21.972618], [19.685201, 1.5025, 26.615205], [15.123602, 0.0, 17.687139], [18.528363, 0.0, 22.304622], [7.413617, 0.0, 26.876034], [8.148256, 1.5025, 17.577914], [11.558066, 1.5025, 22.211995], [14.823713, 1.5025, 26.863858], [10.416266, 0.0, 17.534074], [13.833702, 0.0, 22.15169], [17.131322, 0.0, 26.785137], [17.490603, 1.5025, 17.542887], [6.262946, 1.5025, 22.171535], [9.890347, 1.5025, 26.862821], [15.239449, 0.0, 13.906742], [3.97741, 0.0, 18.579609], [7.420446, 0.0, 23.232736], [7.942638, 1.5025, 13.940994], [11.372884, 1.5025, 18.528559], [14.792985, 1.5025, 23.187471], [8.789763, 0.0, 18.545409], [12.21023, 0.0, 23.163844], [15.487654, 0.0, 27.819003], [15.800947, 1.5025, 18.61252], [19.210208, 1.5025, 23.229028], [2.289368, 1.5025, -0.065788], [10.158426, 0.0, 15.749591], [13.608135, 0.0, 20.347441], [17.018216, 0.0, 24.974491], [17.668446, 1.5025, 15.693745], [6.452988, 1.5025, 20.320838], [9.921826, 1.5025, 24.998305], [13.574477, 0.0, 16.854721], [16.972526, 0.0, 21.452575], [5.810057, 0.0, 26.083863], [6.536847, 1.5025, 16.725923], [9.958377, 1.5025, 21.336124], [13.181503, 1.5025, 26.055557]]}}, "run_times": ["r²SCAN relaxation of a strained layer in the DFT code, 2 runs (20 atoms): 51 to 58 s each on 16 vCPUs (Intel Xeon).", "r²SCAN bands and permittivity of a strained layer in the DFT code, 2 runs (20 atoms): 56 to 63 s each on 16 vCPUs (Intel Xeon).", "r²SCAN, HSE06, dielectric-dependent hybrid and spin–orbit levels of a strained layer in the DFT code, 2 runs (20 atoms): 34 to 45 s each on 16 vCPUs (AMD EPYC).", "r²SCAN relaxation of the superlattice (120 atoms): 76 s on 16 vCPUs (AMD EPYC)."]}